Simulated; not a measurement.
{"material": "amorphous SiO₂/largely crystalline HfO₂ with an oxide layer of 50% Be and 50% P, at 3.6×10¹⁴ cations/cm²", "family": "thinner and thicker dipole layers between amorphous silica and largely crystalline hafnia", "design": {"dopant": "P", "codopant": "Be", "share": 50, "cations": 4}, "added_cations_1e14_per_cm2": {"Be": 1.81, "P": 1.81}, "method": "Learned potentials made this structure. NEP89 quenched the two films, and PET-MAD relaxed them, and then, with every mass set to 25 u, melted the middle of the stack at 5000 K, held it at 3200 K for 4.5 ps, cooled it to 1400 K in 9 ps and then to 100 K, and relaxed it. r²SCAN at 500 eV (PAW, Γ point, dipole correction) then relaxed it for up to 12 steps, towards 0.12 eV/Å. Atoms tagged 0 stayed where the potentials put them, and those tagged 2 moved as one body. The undoped stacks' and crystalline oxides' values were calculated beforehand in the DFT code, with the same PAW files. A threshold shift is the vacuum step of a blank, which is the same stack with a layer of HfO₂, less this stack's. In trials with P alone, at eight cations a cell, no chain of bonds joined the silica to the hafnia in 3 of 16 cells. The shift of such a cell is that of two separate faces with the oxide between them, and not of a bonded gate stack. The blank's layer has as many cations as this one. What HSE06 adds to the blank is taken from a blank with eight. No cell was tested for whether bonds still join the silica to the hafnia.", "check_against_measurements": "At this dose the method failed its check. With La, Al and Y, mean shifts from the blank were 0.165 V off, where predicting no shift gives 0.166, though the three came out in the measured order. From the stack with no layer, which wasn't the check's zero, they were 0.05 V off. The measured values were interpolated or scaled from other doses, and the other elements and quantities are unchecked at this one. No measured shift was compared for Be. No measured shift was compared for P.", "limits": "There is no silicon channel, gate metal or fixed charge, and the layer was put at the interface by hand. The potentials have no explicit long-range electrostatics. PET-MAD's energies favour large dipoles more than r²SCAN's do, so it probably exaggerates differences between layers. The slab's free faces can set its gap. The melt's height is fixed by an assumed volume for each oxide, which the added thickness mostly repeats.", "note": "This is one small glass. Its step scatters from glass to glass by 0.6 to 1.2 V, depending on the layer, so only the mean of many is a prediction. A state's shares are as the DFT code divides it among the atoms, and another division would give other shares.", "zero_of_the_shifts": "The blank only adds HfO₂ to HfO₂, which should shift nothing, yet its vacuum step lies 0.21 ± 0.05 V from that of the stack with no layer, for an unknown cause. So the zero of these shifts is unsure by about that much, and those from the blank were mostly more negative than the measured ones. This layer's mean shift is negative from the blank and positive from the stack with no layer, so the calculation doesn't show which way it moves a threshold.", "threshold_shift_of_all_cells_V": {"mean": -0.17, "standard_error": 0.089, "cells": 127, "mean_from_the_stack_with_no_layer": 0.041}, "r2SCAN": {"vacuum_step_hafnia_less_silica_eV": -1.338, "slab_gap_eV": 4.482, "highest_filled_state_shares": {"O": 0.94, "Si": 0.0, "Hf": 0.04, "Be": 0.01, "P": 0.0}, "lowest_empty_state_shares": {"O": 0.42, "Si": 0.0, "Hf": 0.58, "Be": 0.0, "P": 0.0}, "threshold_shift_V": -1.033, "largest_force_left_eV_per_angstrom": 0.088, "dopants": {"Be": {"effective_coordination_number": 3.32, "oxygen_bond_angstrom": 1.59, "share_of_its_oxygens_on_Si": 0.43, "share_of_its_oxygens_on_Hf": 0.86}, "P": {"effective_coordination_number": 3.97, "oxygen_bond_angstrom": 1.536, "share_of_its_oxygens_on_Si": 0.25, "share_of_its_oxygens_on_Hf": 0.75}}, "Si_O_Si_bridges": 44, "oxygens_on_one_Si": 8, "O_O_bonds": 0}, "structure_from_the_learned_potentials": {"cell_angstrom": [10.5, 10.5, 28.0], "elements": "O O Si O Si Si Si O O O O Si O O O O O O O Si O Si O Si O Si Si O O Si O Si O O O O O Si O O Si O Si Si O O Si O O O O Si Si O O O Si O Si O O O O O O O O Si O Si Si O O O O O Hf O O Hf Hf Hf O O Hf O O O O O Hf O O Hf Hf Hf Hf O O O O O Hf O Hf O O O Hf O O O O O O O Hf Hf Hf Hf Hf O Hf Hf O O O O O O Hf O O Hf O O O Hf O O Hf O O O Be O Be O P O P O O O O", "tags": "10101110010010010110101010010010010000111011101000000100111001110110001011212111111121122221121212111121122121122222111111212111111121111221111111111111111", "positions_angstrom": [[3.814, 1.254, 9.87], [4.858, 1.587, 7.546], [4.981, 6.83, 9.41], [4.294, 5.002, 6.624], [1.203, 2.173, 13.136], [4.887, 0.992, 11.059], [4.383, 8.913, 12.87], [9.667, 4.363, 6.028], [8.791, 8.791, 8.172], [2.604, 1.753, 13.788], [9.619, 6.216, 7.692], [8.195, 3.984, 6.649], [4.14, 5.827, 10.334], [8.882, 0.385, 5.077], [7.023, 5.058, 6.293], [8.558, 2.66, 10.609], [2.601, 3.229, 5.813], [5.977, 8.571, 12.874], [6.392, 3.878, 10.424], [2.325, 1.642, 5.913], [3.709, 9.153, 14.317], [7.65, 1.052, 5.923], [3.624, 7.637, 12.21], [9.894, 7.629, 8.428], [5.593, 7.846, 16.422], [5.708, 5.776, 6.881], [1.197, 8.036, 6.152], [9.989, 5.931, 12.401], [0.794, 8.129, 7.75], [0.125, 5.529, 6.598], [5.871, 7.792, 10.366], [8.999, 10.402, 8.178], [2.305, 1.253, 7.516], [4.272, 10.262, 11.942], [0.942, 1.291, 5.171], [7.701, 0.554, 7.475], [5.988, 5.991, 8.469], [3.509, 1.893, 8.423], [6.455, 0.836, 10.626], [8.208, 7.71, 11.624], [3.421, 6.1, 11.748], [0.524, 9.231, 5.3], [6.614, 7.514, 11.818], [8.059, 1.136, 10.772], [1.024, 3.675, 12.637], [8.339, 3.732, 8.246], [0.933, 5.289, 12.667], [3.242, 3.494, 8.433], [4.696, 9.592, 6.989], [5.389, 7.23, 6.219], [7.774, 2.646, 5.87], [4.857, 0.524, 6.288], [4.173, 8.086, 6.897], [8.575, 5.318, 10.326], [3.883, 7.493, 8.391], [3.593, 0.827, 5.304], [7.888, 3.941, 9.829], [3.7, 6.161, 15.484], [9.233, 6.566, 11.095], [1.544, 5.079, 7.258], [6.196, 0.616, 5.39], [8.493, 0.681, 12.285], [3.924, 4.929, 12.729], [10.145, 7.349, 10.008], [0.556, 6.672, 5.532], [8.975, 0.302, 9.735], [1.84, 5.894, 11.506], [10.387, 0.167, 5.657], [2.803, 8.039, 6.036], [2.924, 4.26, 7.028], [9.886, 0.609, 13.043], [10.269, 0.291, 7.268], [5.093, 2.752, 19.607], [8.467, 0.898, 20.097], [6.118, 4.531, 21.099], [6.34, 3.489, 14.08], [1.844, 6.277, 22.076], [5.082, 6.245, 19.626], [4.756, 2.231, 12.112], [1.578, 6.209, 18.309], [5.842, 2.779, 15.87], [6.383, 9.816, 16.618], [6.942, 1.298, 16.758], [8.532, 8.007, 20.116], [9.529, 1.029, 21.854], [0.704, 4.309, 18.762], [2.94, 1.062, 18.372], [6.117, 1.031, 21.106], [8.315, 2.778, 22.2], [3.173, 8.029, 22.037], [7.006, 6.283, 20.481], [10.345, 1.866, 14.11], [3.505, 7.549, 18.126], [1.844, 9.775, 22.079], [4.072, 8.04, 20.19], [7.007, 2.78, 20.481], [2.116, 2.953, 17.968], [8.313, 6.273, 22.196], [7.882, 2.879, 18.691], [9.933, 6.154, 17.611], [0.412, 1.517, 18.57], [9.804, 9.864, 18.319], [9.531, 4.529, 21.841], [7.638, 9.739, 14.994], [3.159, 0.973, 15.877], [3.169, 1.027, 22.027], [0.092, 2.771, 21.138], [7.276, 6.52, 18.379], [7.007, 9.781, 20.484], [8.587, 4.759, 20.078], [2.557, 6.327, 20.211], [8.312, 9.775, 22.207], [0.091, 6.276, 21.14], [0.091, 9.775, 21.149], [6.116, 8.031, 21.108], [0.804, 4.524, 22.914], [4.1, 4.452, 20.229], [4.077, 1.044, 20.158], [3.487, 8.349, 16.203], [9.3, 4.354, 18.151], [5.73, 4.181, 12.355], [4.853, 1.288, 14.696], [9.529, 8.029, 21.85], [9.18, 7.962, 18.166], [3.171, 4.531, 22.026], [0.741, 7.992, 18.746], [2.002, 9.763, 16.611], [2.542, 9.699, 20.161], [1.43, 2.003, 16.214], [6.089, 4.526, 16.798], [5.413, 6.167, 17.532], [5.021, 9.776, 19.67], [0.804, 1.029, 22.923], [8.908, 1.199, 18.014], [7.364, 9.53, 18.303], [6.426, 6.021, 12.344], [3.33, 4.735, 18.347], [1.843, 2.776, 22.074], [0.802, 8.023, 22.921], [9.517, 2.888, 16.762], [1.296, 10.12, 18.487], [3.925, 2.661, 16.643], [1.663, 7.11, 16.248], [2.641, 2.833, 20.188], [10.414, 1.972, 15.8], [1.743, 4.685, 16.374], [4.14, 1.695, 13.429], [0.68, 0.978, 12.114], [9.13, 9.67, 15.302], [4.464, 10.12, 16.757], [2.195, 5.84, 15.512], [9.401, 8.412, 16.083], [1.521, 5.788, 14.12], [9.566, 0.461, 16.042], [9.92, 9.733, 13.938]]}, "structure_after_r2SCAN": {"cell_angstrom": [10.5, 10.5, 28.0], "elements": "O O Si O Si Si Si O O O O Si O O O O O O O Si O Si O Si O Si Si O O Si O Si O O O O O Si O O Si O Si Si O O Si O O O O Si Si O O O Si O Si O O O O O O O O Si O Si Si O O O O O Hf O O Hf Hf Hf O O Hf O O O O O Hf O O Hf Hf Hf Hf O O O O O Hf O Hf O O O Hf O O O O O O O Hf Hf Hf Hf Hf O Hf Hf O O O O O O Hf O O Hf O O O Hf O O Hf O O O Be O Be O P O P O O O O", "tags": "10101110010010010110101010010010010000111011101000000100111001110110001011212111111121122221121212111121122121122222111111212111111121111221111111111111111", "positions_angstrom": [[3.769, 1.264, 9.873], [4.858, 1.587, 7.546], [4.973, 6.824, 9.406], [4.294, 5.002, 6.624], [1.094, 2.251, 13.103], [4.844, 1.013, 11.057], [4.326, 8.921, 12.834], [9.667, 4.363, 6.028], [8.791, 8.791, 8.172], [2.485, 1.825, 13.766], [9.619, 6.216, 7.692], [8.195, 3.984, 6.649], [4.128, 5.817, 10.328], [8.882, 0.385, 5.077], [7.023, 5.058, 6.293], [8.528, 2.699, 10.591], [2.601, 3.229, 5.813], [5.914, 8.563, 12.876], [6.344, 3.888, 10.392], [2.325, 1.642, 5.913], [3.621, 9.172, 14.255], [7.65, 1.052, 5.923], [3.563, 7.668, 12.141], [9.894, 7.629, 8.428], [5.366, 8.024, 16.405], [5.708, 5.776, 6.881], [1.197, 8.036, 6.152], [9.91, 5.958, 12.373], [0.794, 8.129, 7.75], [0.125, 5.529, 6.598], [5.834, 7.809, 10.356], [8.999, 10.402, 8.178], [2.305, 1.253, 7.516], [4.244, 10.265, 11.908], [0.942, 1.291, 5.171], [7.701, 0.554, 7.475], [5.988, 5.991, 8.469], [3.509, 1.893, 8.423], [6.397, 0.884, 10.569], [8.161, 7.757, 11.602], [3.357, 6.127, 11.709], [0.524, 9.231, 5.3], [6.573, 7.534, 11.809], [7.998, 1.183, 10.724], [0.968, 3.744, 12.578], [8.339, 3.732, 8.246], [0.87, 5.354, 12.609], [3.242, 3.494, 8.433], [4.696, 9.592, 6.989], [5.389, 7.23, 6.219], [7.774, 2.646, 5.87], [4.857, 0.524, 6.288], [4.173, 8.086, 6.897], [8.498, 5.369, 10.288], [3.883, 7.493, 8.391], [3.593, 0.827, 5.304], [7.843, 3.97, 9.81], [3.519, 6.291, 15.54], [9.167, 6.602, 11.069], [1.544, 5.079, 7.258], [6.196, 0.616, 5.39], [8.368, 0.754, 12.258], [3.842, 4.974, 12.72], [10.124, 7.367, 10.008], [0.556, 6.672, 5.532], [8.946, 0.33, 9.729], [1.778, 5.943, 11.441], [10.387, 0.167, 5.657], [2.803, 8.039, 6.036], [2.924, 4.26, 7.028], [9.757, 0.718, 13.014], [10.269, 0.291, 7.268], [4.842, 2.967, 19.54], [8.198, 1.115, 20.025], [5.859, 4.746, 21.031], [6.231, 3.584, 14.056], [1.584, 6.492, 22.008], [4.826, 6.462, 19.565], [4.693, 2.24, 12.122], [1.32, 6.443, 18.261], [5.665, 2.954, 15.854], [6.141, 9.989, 16.543], [6.732, 1.468, 16.769], [8.267, 8.221, 20.059], [9.27, 1.244, 21.786], [0.435, 4.542, 18.709], [2.71, 1.282, 18.265], [5.858, 1.246, 21.039], [8.056, 2.994, 22.133], [2.914, 8.244, 21.97], [6.747, 6.498, 20.413], [10.197, 2.008, 14.045], [3.231, 7.751, 18.075], [1.585, 9.99, 22.012], [3.82, 8.253, 20.128], [6.748, 2.995, 20.414], [1.846, 3.186, 17.919], [8.054, 6.488, 22.128], [7.644, 3.107, 18.635], [9.703, 6.398, 17.559], [0.187, 1.74, 18.517], [9.547, 10.094, 18.265], [9.271, 4.744, 21.773], [7.418, 9.98, 14.913], [2.965, 1.199, 15.922], [2.91, 1.242, 21.959], [-0.167, 2.986, 21.07], [7.032, 6.682, 18.331], [6.748, 9.996, 20.416], [8.339, 4.975, 20.017], [2.302, 6.536, 20.152], [8.053, 9.99, 22.139], [-0.168, 6.492, 21.072], [-0.168, 9.99, 21.081], [5.857, 8.246, 21.04], [0.545, 4.739, 22.846], [3.848, 4.671, 20.176], [3.823, 1.26, 20.096], [3.258, 8.54, 16.159], [9.023, 4.61, 18.074], [5.641, 4.218, 12.312], [4.705, 1.391, 14.74], [9.27, 8.244, 21.782], [8.922, 8.196, 18.118], [2.912, 4.746, 21.958], [0.5, 8.23, 18.69], [1.77, 9.968, 16.543], [2.29, 9.94, 20.096], [1.211, 2.219, 16.154], [5.927, 4.714, 16.751], [5.144, 6.322, 17.462], [4.764, 9.994, 19.61], [0.544, 1.244, 22.855], [8.678, 1.436, 17.954], [7.09, 9.673, 18.24], [6.39, 6.034, 12.306], [3.102, 4.96, 18.288], [1.583, 2.991, 22.006], [0.543, 8.238, 22.853], [9.295, 3.118, 16.695], [1.048, 10.33, 18.414], [3.737, 2.902, 16.6], [1.437, 7.296, 16.127], [2.389, 3.04, 20.119], [10.204, 2.186, 15.753], [1.488, 4.875, 16.345], [4.033, 1.745, 13.438], [0.571, 1.038, 12.101], [8.897, 9.88, 15.262], [4.23, 10.275, 16.742], [2.007, 5.996, 15.485], [9.114, 8.62, 16.056], [1.451, 5.884, 14.049], [9.337, 0.675, 15.987], [9.759, 9.871, 13.944]]}, "run_times": ["melt and quench of 2 cells with the learned potential PET-MAD, 64 runs (155 atoms): 3,953 to 5,178 s each on 4 vCPUs (AMD EPYC).", "r²SCAN relaxation, 128 runs (155 atoms): 99 to 904 s each on 16 vCPUs (AMD EPYC, Intel Xeon).", "HSE06 single point, 3 runs (155 atoms): 358 to 512 s each on 16 vCPUs (AMD EPYC)."]}